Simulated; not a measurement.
{"formula": "AgF", "space_group": "P6_3/mmc", "property": "refractive index and optical absorption", "method": {"name": "r²SCAN by independent particles, moved to HSE06's gap, without excitons, local fields, phonons or spin–orbit coupling", "program": "dft", "known_error": "In our tests on 54 crystals with direct gaps over 1.2 eV, it missed the refractive index measured below the gap by 3% on average, while Abbe numbers were about a quarter too high, and absorption near the edge was often only half the measured."}, "notes": ["The onsets share the error of HSE06's gap. In our tests on 80 compounds of Cu or Ag, HSE06 missed the measured gap by 0.35 eV on average, and was usually too narrow.", "The remaining notes are on the crystal's structure and ground state.", "A crystal with this formula and space group has been made, but this one began from another, predicted structure, and needn't have the same arrangement of atoms.", "r²SCAN puts Cu's and Ag's filled d levels too high, so such a compound's gap is typically 1 to 2 eV too narrow, and can close."], "caution": "Some of these results are doubtful; see the notes after them.", "structure": {"cell": {"a": 4.117, "c": 4.861}, "sites": [["Ag", "2c", "1/3", "2/3", 0.25], ["F", "2d", "1/3", "2/3", 0.75]], "relaxed_in": "r²SCAN", "starting_structure": "a calculated one from the Alexandria database"}, "values": {"refractive_index_at_long_wavelengths": 1.76, "electronic_permittivity": 3.09, "refractive_index_at_589_nm": 1.92, "refractive_index_at_589_nm_by_polarisation": {"across c": 1.94, "along c": 1.88}, "birefringence_at_long_wavelengths": 0.046, "birefringence_at_589_nm": 0.058, "abbe_number": null, "onset_of_direct_absorption_at_1_per_μm_eV": 2.16, "onset_above_band_gap_eV": 0.46, "onset_of_direct_absorption_at_10_per_μm_eV": 3.66, "direct_absorption_at_589_nm_per_μm": 0, "efficiency_of_an_ideal_solar_cell_0.5_μm_thick_by_direct_absorption_percent": 14.0}, "measured": ["Measured on AgF (rock salt, Fm-3m): electronic permittivity 2.9.", "Measured on AgF (NaCl type, Fm-3m): electronic permittivity 3 (infrared reflectivity oscillator fit).", "Measured on AgF (Fm-3m): electronic permittivity 2.99.", "Measured on AgF (phase not stated): refractive index 1.73 (extrapolated to infinite wavelength).", "Measured on AgF (phase not stated): refractive index 1.73 (long-wavelength limit, n infinity).", "Measured on AgF (Fm-3m): refractive index 1.73.", "Measured on AgF (Fm-3m): refractive index 1.8 (at 589 nm)."], "ground_state": {"method": "r²SCAN", "program": "dft", "energy_above_hull_meV_per_atom": 98, "magnetic_order": "none"}, "notes_on_the_results": {"notes": ["Every transition is moved up by 1.48 eV, which makes the least direct gap 2.15 eV, as in HSE06. The band gap in HSE06 is 1.70 eV, and without phonons nothing is absorbed between the two.", "The transition across r²SCAN's least direct gap, at Γ, is weak: its Kane energy 2|p|²/m is 0.33 eV, as a mean over polarisations (0.50 across c and 0.00 along c). That is summed over the 4 transitions within about 0.03 eV of the lowest. No transition at that point up to 3.0 eV higher has a mean Kane energy of 1 eV.", "Some polarisation reaches 1 per μm at 2.15 eV, and at 2.59 eV all of them do, a spread of 0.44 eV. By axis, it is first reached at 2.15 eV across c and 2.59 eV along c.", "Up to 9 eV, the mean ε₂, smoothed by 0.1 eV, has a peak of 1.5 at 8.4 eV.", "The mean index rises by 0.0012 from 656 to 486 nm, for an Abbe number of 768.8, which doesn't count, since the crystal absorbs at or near those wavelengths.", "Sunlight (AM1.5G) offers 22.5 mA/cm² above the band gap of 1.70 eV, of which a film 500 nm thick on a mirror, with no reflection at its front, absorbs 11.0 by direct transitions. With only the radiative loss of a perfect absorber with that gap, a film's efficiency would be 14.0%. With so indirect a gap a real film also absorbs with a phonon's help, as silicon does, and could be far more efficient. That is as uncertain as the absorption near the edge.", "The shift exceeds the gap that it corrects, so the strength of the absorption near the edge is uncertain.", "The remaining notes are on the crystal's structure and ground state.", "The crystal lies 98 meV per atom above another structure of this formula, one from our own calculations in space group P6_3/mmc too but with its atoms arranged differently.", "Another structure of this formula, a measured one (COD 9008598) in space group Fm-3m, lies 78 meV per atom below the crystal."]}, "run_times": {"this_property": ["HSE06 single point with band energies (4 atoms, 294 k-points, bands at 2 k-points): 7 s on 16 vCPUs (AMD EPYC).", "r²SCAN single point with independent-particle optics (4 atoms, 567 k-points, 41 bands, k·p interpolation between the k-points): 30 s on 4 vCPUs (Intel Xeon).", "r²SCAN single point with independent-particle optics (4 atoms, 567 k-points, 1 k-point for the optics, 7 empty bands): 9 s on 4 vCPUs (Intel Xeon).", "Together these used 4.5 vCPU-minutes."]}}